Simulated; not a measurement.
{"formula": "ScPdZn4", "space_group": "F-43m", "property": "electric field gradients and quadrupole couplings", "method": {"name": "r²SCAN", "program": "dft", "known_error": "In our tests on 74 crystals, none a known magnet or with a U, 83 quadrupole couplings lay typically 10% from the measured ones, but small ones can be far off, and in four salts with nearly degenerate d orbitals Fe's Mössbauer splittings were mostly 1.6 to 3 times too large."}, "notes": ["The gradients are for atoms at rest. Vzz is the tensor's principal value of largest size. A coupling is the size of eQVzz/h, for the isotope's tabulated quadrupole moment Q (Stone, IAEA, INDC(NDS)-0833, 2021).", "The gradients are those of the magnetic state, whose order, uneven filling of the orbitals or slight distortion can give a site a gradient or an asymmetry that the structure's symmetry forbids. Where it makes a site's atoms differ, the largest is given. An NQR line leaves out the hyperfine field of that order, which would split it."], "caution": "The crystal's structure or ground state is in some doubt; see the notes after the results.", "values": {"sites": {"Sc": {"Vzz_1e21_V_per_m2": 0.0}, "Pd": {"Vzz_1e21_V_per_m2": 0.0}, "Zn": {"Vzz_1e21_V_per_m2": -1.9, "asymmetry": 0.0, "Vzz_axis": "along ⟨111⟩", "isotope": "67Zn", "quadrupole_coupling_size_MHz": 5.6, "highest_NQR_line_MHz": 1.68}}}, "structure": {"cell": {"a": 7.109}, "sites": [["Sc", "4a", 0, 0, 0], ["Pd", "4c", 0.25, 0.25, 0.25], ["Zn", "16e", 0.6246, 0.6246, 0.6246]], "relaxed_in": "r²SCAN", "starting_structure": "a calculated one from the Alexandria database"}, "ground_state": {"method": "r²SCAN", "program": "dft", "energy_above_hull_meV_per_atom": 28, "magnetic_order": "ferromagnetic", "kind_of_order_is_decided_in_this_method": false}, "notes_on_the_results": {"notes": ["Among the atoms of Zn, Vzz lies along 4 different directions.", "The remaining notes are on the crystal's structure and ground state.", "The magnetic order is undecided, since the lowest states are too close to rank with confidence. DFT often gives a metal weak moments that the real one lacks, so this one's may not be real."]}, "run_times": {"this_property": ["r²SCAN single point with electric field gradients, 2 runs (6 atoms, spin-polarised): 75 s (13×13×13 k-mesh) and 2.0 min (16×16×16 k-mesh) on 4 vCPUs (AMD EPYC)."]}}